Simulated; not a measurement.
{"formula": "Sc3PuS6", "space_group": "P2_1/m", "property": "refractive index and optical absorption", "method": {"name": "r²SCAN by independent particles, moved to HSE06's gap, without excitons, local fields, phonons or spin–orbit coupling", "program": "dft", "known_error": "In our test on PbTe, whose gap spin–orbit coupling nearly closes, this method falsely made it a solar cell of 28% efficiency."}, "notes": ["Spin–orbit coupling, which is left out, splits a partly filled f shell, and may change the gap and this spectrum markedly.", "The onsets share the error of HSE06's gap. We have no test on such magnets, and in our tests on four magnetic dioxides of actinides HSE06 missed the measured gap by 0.3 eV on average.", "The remaining notes are on the crystal's structure and ground state.", "A partly filled 5f shell has several states in r²SCAN, and a calculation can end in one that is up to 0.1 eV per atom above the lowest, with another gap and another ranking of the magnetic orders.", "r²SCAN puts the filled 5f levels of plutonium too high and the empty ones too low, so the real gap may be much wider than r²SCAN's.", "The ground state's band edges weren't searched for again with spin–orbit coupling, so its gap with that may be too wide. The ground state's two gaps alone don't show whether spin–orbit coupling has inverted the bands.", "With spin–orbit coupling a gap in r²SCAN is usually too narrow, unless the bands are inverted, so it needn't be nearer the real one than the gap without.", "r²SCAN can choose the wrong magnetic order, or give one to a crystal that really has none."], "caution": "Some of these results are doubtful; see the notes after them.", "values": {"refractive_index_at_long_wavelengths": 2.79, "electronic_permittivity": 7.76, "refractive_index_at_589_nm": 2.9, "refractive_index_at_589_nm_by_polarisation": {"along b": 2.78, "at 40° from a": 2.95, "at 21° from c": 2.97}, "birefringence_at_long_wavelengths": 0.146, "birefringence_at_589_nm": 0.191, "abbe_number": null, "onset_of_direct_absorption_at_1_per_μm_eV": 1.47, "onset_above_band_gap_eV": 0.0, "onset_of_direct_absorption_at_10_per_μm_eV": 2.87, "direct_absorption_at_589_nm_per_μm": 4.2, "efficiency_of_an_ideal_solar_cell_0.5_μm_thick_by_direct_absorption_percent": 32.1}, "structure": {"cell": {"a": 10.652, "b": 3.788, "c": 10.824, "beta": 109.18}, "sites": [["Sc", "2e", 0.055, 0.25, 0.1633], ["Sc", "2e", 0.3411, 0.25, 0.9128], ["Sc", "2e", 0.8219, 0.25, 0.4992], ["Pu", "2e", 0.447, 0.25, 0.3041], ["S", "2e", 0.0237, 0.25, 0.387], ["S", "2e", 0.108, 0.25, 0.9421], ["S", "2e", 0.3753, 0.25, 0.5368], ["S", "2e", 0.581, 0.25, 0.9104], ["S", "2e", 0.7013, 0.25, 0.2482], ["S", "2e", 0.7715, 0.25, 0.7322]], "relaxed_in": "r²SCAN", "starting_structure": "a calculated one from the Alexandria database"}, "ground_state": {"method": "r²SCAN", "program": "dft", "energy_above_hull_meV_per_atom": 16, "magnetic_order": "antiferromagnetic", "kind_of_order_is_decided_in_this_method": false}, "notes_on_the_results": {"notes": ["Spin–orbit coupling takes much of r²SCAN's gap, so this spectrum, which lacks it, may be far from the real one.", "Every transition is moved up by 0.84 eV, which makes the least direct gap 1.47 eV, as in HSE06. That is also its band gap.", "The transition across r²SCAN's least direct gap is weak: its Kane energy 2|p|²/m is 0.22 eV, as a mean over polarisations. That is summed over the 3 transitions within about 0.03 eV of the lowest. The first transition at that point whose mean Kane energy is 1 eV or more lies 2.10 eV higher.", "Some polarisation reaches 1 per μm at 1.47 eV, and at 1.68 eV all of them do, a spread of 0.21 eV. The first polarisation lies along b and the last at 30° from a, 90° apart.", "Up to 8 eV, the mean ε₂, smoothed by 0.1 eV, has peaks of 1.7 at 1.6 eV, 9.1 at 4.9 eV and 8.8 at 6.0 eV.", "Light of 589 nm lies above the direct gap, so the index there is the real part of a complex one, which we haven't tested and which can change fast with the wavelength. The mean index rises by 0.2446 from 656 to 486 nm, for an Abbe number of 7.8, which doesn't count, since the crystal absorbs at or near those wavelengths.", "Sunlight (AM1.5G) offers 30.2 mA/cm² above the band gap of 1.47 eV, of which a film 500 nm thick on a mirror, with no reflection at its front, absorbs 29.8. With only the radiative loss of a perfect absorber with that gap, a film's efficiency would be 32.1%. That is as uncertain as the absorption near the edge.", "The shift exceeds the gap that it corrects, so the strength of the absorption near the edge is uncertain. Where that absorption is strong, the index is uncertain too, even at long wavelengths. In a magnet one shift for all transitions is crude, and those within an ion's own shell, which colour many such crystals, are missing. With Pu, spin–orbit coupling could lower the edge by anything from almost nothing to about 1.2 eV, and no value from this spectrum is corrected for that. If p, d or f levels of Pu form a band edge, spin–orbit coupling mixes them, which can brighten a weak or forbidden transition, though not one that parity forbids, and can shrink the spread between polarisations. r²SCAN misplaces the f levels of Pu, so the transitions from or to them are unreliable.", "The remaining notes are on the crystal's structure and ground state.", "The ground state's moments on plutonium are the spins alone, without the orbital moments that spin–orbit coupling brings. The real moments on plutonium, and their order, may be quite different, or they may vanish.", "The magnetic order is undecided, since the lowest states are too close to rank with confidence.", "The gap depends on the order: in r²SCAN and on the same k-points, another state, with a net moment of 5.0 μB per formula unit, has a gap that is 0.12 eV narrower."]}, "run_times": {"this_property": ["HSE06 single point with band energies, 2 runs (40 atoms, 10 k-points, bands at 10 k-points, spin-polarised): 34 to 38 min each on 32 vCPUs (Intel Xeon).", "PBEsol+U single point, 2 runs (40 atoms, 6 k-points, spin-polarised): 92 s to 3.0 min each on 4 vCPUs (Intel Xeon).", "PBEsol+U search for the lowest filling of the orbitals (40 atoms, 6 k-points, spin-polarised, light settings): 5.4 min on 16 vCPUs (AMD EPYC).", "r²SCAN single point with independent-particle optics, 2 runs (40 atoms, 50 k-points, spin-polarised): 15 min (1 k-point for the optics, 164 empty bands) and 2.9 h (265 empty bands, k·p interpolation between the k-points) on 16 vCPUs (Intel Xeon).", "Together these used 91 vCPU-hours."]}}